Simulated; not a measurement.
{"formula": "BaSi(PO4)2", "space_group": "C2/m", "property": "point defect", "of": {"defect": "La on Ba's site"}, "method": {"name": "r²SCAN supercell at one k-point, searched from several starting structures in PBEsol, corrected for its size, and set against HSE06's band edges", "program": "VASP 6.6.1, with our DFT code for the band edges and the permittivity, and pydefect 0.10.1 for the correction", "known_error": "Twenty donors' levels were 0.15 eV from measured ones on average, but the seven deeper than 0.1 eV were 0.4 off and the worst 1.4; formation energies were 0.5 eV off for Schottky and Frenkel pairs, nearly all in halides, and a like calculation of neutral oxygen vacancies was 0.8 eV off."}, "notes": ["Charges from +1 to −3 were calculated, in a supercell of 96 atoms whose images lie 10.5 Å apart. There, at one mean-value k-point, away from Γ, VASP relaxed 23 defect structures with PBEsol, and then, with r²SCAN, the best at each charge that the defect held. A relaxation stops, often at its first step in the second functional, once it is predicted to gain under 4 meV more in the first or 8 meV in the second, and that gain is counted. One that runs out of steps may have up to 50 meV left. The size correction (after Kumagai and Oba) uses a static permittivity of 7.1 to 9.3 by axis.", "Only the nearest neighbours are listed, so longer bonds may be left out.", "The remaining notes are on the crystal's structure and ground state.", "The gap in r²SCAN is typically 20 to 30% too narrow, by our tests."], "caution": "Some of these results are doubtful; see the notes after them.", "structure": {"cell": {"a": 7.902, "b": 4.974, "c": 7.658, "beta": 94.73}, "sites": [["Ba", "2a", 0, 0, 0], ["Si", "2c", 0, 0, 0.5], ["P", "4i", 0.3658, 0, 0.6909], ["O", "4i", 0.2171, 0, 0.5524], ["O", "4i", 0.3203, 0, 0.8793], ["O", "8j", 0.0233, 0.2478, 0.3348]], "relaxed_in": "r²SCAN", "starting_structure": "a calculated one from the Open Quantum Materials Database"}, "values": {"stable_charges": null, "transition_levels": null}, "ground_state": {"method": "r²SCAN", "program": "our DFT code", "energy_above_hull_meV_per_atom": 0, "magnetic_order": "none"}, "notes_on_the_results": {"notes": ["The band edges are HSE06's, by our DFT code, 7.4 eV apart. Aligned by the mean electrostatic potential, HSE06's valence-band top lies 0.87 eV below r²SCAN's, and its conduction-band bottom 0.32 eV above r²SCAN's, whose gap is 6.20 eV with the supercell's settings. Unless it is said below, a deep level stays put while those edges move, so its depth changes by that edge's shift.", "The defect's levels aren't settled, since at a charge of 0 and −1 a run didn't finish or didn't settle.", "The study goes on without counting those runs of the defect, so none of the numbers below is settled. As the Fermi level rises through the gap, the defect's charge goes from +1 to 0. (+1/0) lies 3.65 eV above the valence-band top and 3.75 eV below the conduction-band bottom: its electron traps itself on a single La (one with 10 O neighbours). That comes from the closed shell's own orbital, counted from the band edge, which avoids the self-interaction that spreads such a carrier. This level moves with that edge, so HSE06's shift is no part of its depth. A missing state could only deepen the donor level.", "At a charge of +1, it has 10 O at 2.61 to 2.85 Å, where Ba had 10 O at 2.77 to 2.97 Å. At a charge of 0 the defect has the trapped electron. 100% of its orbital is on one La. The La's 10 bonds to O, of 2.61 to 2.85 Å, lengthen by between 0.00 and 0.22 Å.", "Formation energy, not settled: 1.15 eV with the Fermi level in mid-gap (−2.49 eV at the valence-band top and 1.15 eV at the conduction-band bottom), under the conditions of growth that favour the defect most, with chemical potentials, counted from the elements at 0 K, of −6.88 eV for La and −5.54 eV for Ba, in equilibrium with elemental P, solid SiO₂ from the Materials Project, solid Si₅O(PO₄)₆ from the Materials Project and solid LaPO₄ from the Materials Project. Where the energy is below zero, the defect would form until it had moved the Fermi level.", "At a charge of 0 the defect can capture a hole from the valence-band top, which frees 3.65 eV. Its luminescence isn't settled, since its levels aren't, so these numbers are only for information. The atoms then move, by 2.2 amu^½ Å in mass-weighted distance, and give 1.02 eV to phonons, so the emission peaks at 2.62 eV. Of that relaxation, 0.46 eV is the correction for the cell's size, mostly for the ions' polarisation beyond it. The motion and its forces are only those within the cell. By the forces that set off that motion, the phonons' mean energy is 73 meV, and so the Huang–Rhys factor is 14. That makes the band 0.64 eV wide at half its height in the cold, and 0.68 eV at 300 K. The two states' parabolas cross 1.7 eV up, which is the classical barrier to capture without light. Any error in HSE06's gap passes into these energies.", "At a charge of 0 and −1 at least one starting structure didn't settle, or rearranged the whole cell, and is left out. Where La has a partly filled d or f shell, its levels are less sure, since r²SCAN misplaces such a shell."]}, "run_times": {"this_property": ["Our DFT code, r²SCAN single point (12 atoms, 64 k-points): 7 s on 4 vCPUs (AMD EPYC).", "Our DFT code, HSE06 single point with band energies (12 atoms, 36 k-points, bands at 2 k-points): 30 s on 16 vCPUs (AMD EPYC).", "Our DFT code, r²SCAN single point with band energies (12 atoms, 147 k-points, bands at 4 k-points): 12 s on 4 vCPUs (AMD EPYC).", "Our DFT code, r²SCAN DFPT Γ-point phonons, permittivity and Born charges with their ground state (12 atoms, 64 k-points, further k-points of its own for the field's response): 18 s on 16 vCPUs (AMD EPYC).", "pydefect, finite-size charge corrections, 27 runs: 2 to 3 s each on 4 vCPUs (AMD EPYC), summing to 62 s.", "Its runs, timed or not, include those on the perfect crystal, and any on an element, but not those behind its hull of competing phases."]}}